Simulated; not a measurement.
{"title": "Electromigration barriers: the Ca adatom on Al2Ca(111)", "crystal": {"formula": "Al2Ca", "structure": "C15", "space group": "Fd-3m (227)", "r²SCAN conventional cell's edges in Å, and its angles": [7.983, 7.983, 7.983, 90.0, 90.0, 90.0]}, "face": "A bare cut whose top atoms have shifted to the lowest form that was found within its own cell, 0.05 J/m² under the relaxed ideal cut in r²SCAN. The learned potentials PET-MAD and PET-OMat proposed such forms, and DFT relaxed their lowest few. Such a form can have a whole layer shifted, or two atoms exchanged. There was no search for a wider reconstruction or for segregation. It has Ca outermost. The face was chosen before that search, among relaxed ideal cuts. Of this plane's 4 cuts this was the lowest in r²SCAN, at the exact composition. Those cuts are all between whole layers. A face with only part of its top layer wasn't among them, and can be lower.", "method": "Plane-wave PAW DFT, in a periodic slab of 60 atoms, 10.4 Å thick, with its lowest layers held, about 15 Å of vacuum and a dipole correction, at the perfect crystal's lattice at 0 K, with no spin–orbit coupling or zero-point energy. The learned potential PET-MAD proposed the starting structures, and gives none of the values. Structures and vibrations are r²SCAN's, without spin, with 0.25 eV of Gaussian smearing and k-points about 0.19 Å⁻¹ apart. Energies are single points on an interpolated mesh that is twice as fine, extrapolated from 0.15 eV of smearing to none, each with a search for lower electronic and magnetic states at 0.32 Å⁻¹. PBEsol and RPBE take those structures, scaled to their own volumes of the crystal. The smooth cutoff's middle is 360 eV in r²SCAN and 360 eV in the others.", "lab_check": "This method missed its lab check. The main method differed from 11 measured barriers of a metal's own adatom, on faces of Al, Cu, Ir, Rh and W, by 22% on average (9 too high), and gave no value for 1 more. Our limit for passing is 20%. Vacancies, formation energies and compounds' faces are unchecked.", "our_tests": "In r²SCAN, on pure metals, larger slabs moved 47 defects' easiest barriers on average by 5% of their mean size (0.29 eV at most, and 8 by over 10%), their formation energies by 10% (0.22 eV, and 22), and 39 activation energies by 4% (0.28 eV, and 7). Denser k-points moved barriers and activation energies by under 1% on average, and δD's prefactor by up to twofold. Compounds' faces weren't tested so. A search can miss a lower form or route. ", "about": "As this defect travels it carries 1 Ca atom with it. A migration barrier is the highest saddle of the lowest route found on which the defect advances without end, over the lowest form that has the same atoms, which needn't lie on that route. How much it carries depends on its number too, so the activation energy adds its formation energy, with atoms taken from or given to the bulk. That is an effective energy at 300 °C, with the chemical potentials that the bulk's single defects set at the exact composition. δD is its number per area in equilibrium, with its vibrations' entropy, times its diffusion coefficient and an atom's volume, on a terrace with no steps or thermal expansion. Neither δD nor the activation energy is given where it forms for under 0.15 eV in this slab, since a face with so cheap a defect wouldn't stay in this form. Rates are from classical harmonic transition-state theory, with the forms in equilibrium with each other, and are poor for barriers under about 0.15 eV. All methods use r²SCAN's vibrations of all the free atoms, in which any mode under 0.8 THz counts as that, but for a saddle's unstable one. Diffusion is that of a walk on the listed hops. A hop with no prefactor of its own takes that of r²SCAN's limiting one, and a form with no vibrations of its own takes the entropy of r²SCAN's lowest. The walk's count of parallel paths can be threefold off. The temperatures stand for a working chip, an accelerated test and the hottest step in making its wiring, at zero pressure. The current's force isn't calculated here. Lengths are in Å, volumes in Å³, charges in e and moments in μB. Bader charges are rough, and are left out where the program found their basins unstable.", "search": {"about": "The potential tried the extra atom's hops, alone and in exchange with a neighbour. The defect could have at most two further misplaced atoms or empty sites, within about 5 Å, and no deeper than 1.6 Å. That width left out its displaced neighbours. A second search, from another seed, went on from the first. It sought no saddle over 7 eV. r²SCAN screened the likely hops by single points, and refined the lowest routes by climbing-image elastic bands.", "on the potential": {"forms": 3, "elastic bands": 7}, "in r²SCAN": {"single points": 5, "relaxations": 2, "elastic bands": 1}}, "supercell": [[5.6448, -9.7771, 0.0], [5.6448, 9.7771, 0.0], [0.0, 0.0, 25.0]], "top layers of the clean face, in r²SCAN": {"Al": {"mean Bader charge": -1.44}, "Ca": {"mean Bader charge": 1.24}}, "forms, with energies over each method's lowest": [{"form": 1, "energy, eV": {"r²SCAN": 0.0, "PBEsol": 0.0, "RPBE": 0.0}, "in r²SCAN": {"parts": [{"part": "Ca adatom", "height over the top": 2.22, "straight beneath": "Al, 3.0 down", "neighbours": {"Al": "1 at 2.99", "Ca": "3 at 3.92"}, "Bader charge": 0.38}], "structure": {"elements, in order": "Al16Ca8Al20Ca17", "positions": [[5.6448, 3.259, 7.0761], [1.4112, 2.4443, 9.3806], [2.8224, 0.0, 9.3806], [4.2336, 2.4443, 9.3806], [2.8224, -1.6295, 7.0761], [4.2336, 7.3328, 9.3806], [5.6448, 4.8885, 9.3806], [1.4112, -2.4443, 9.3806], [8.4672, -1.6295, 7.0761], [4.2336, -2.4443, 9.3806], [5.6448, -4.8885, 9.3806], [7.056, -2.4443, 9.3806], [5.6448, -6.518, 7.0761], [7.056, 2.4443, 9.3806], [8.4672, 0.0, 9.3806], [4.2336, -7.3328, 9.3806], [2.8224, 1.6295, 6.5], [0.0, 0.0, 7.6522], [5.6448, 6.518, 6.5], [2.8224, 4.8885, 7.6522], [5.6448, -3.259, 6.5], [2.8224, -4.8885, 7.6522], [8.4672, 1.6295, 6.5], [5.6448, 0.0, 7.6522], [2.8222, 1.6294, 11.7261], [4.2703, 0.7933, 13.952], [2.8223, 3.3012, 13.9521], [1.3745, 0.7933, 13.952], [8.4673, 1.6242, 16.2129], [5.653, 6.5134, 11.7414], [7.087, 5.6851, 14.0137], [5.65, 8.1808, 14.0031], [4.207, 5.6819, 14.003], [5.6487, -3.2575, 16.2127], [5.6368, -3.2637, 11.7413], [7.0825, -4.0952, 14.0026], [5.6398, -1.5963, 14.0029], [4.2027, -4.092, 14.0132], [5.6411, 6.5196, 16.2128], [8.4672, 1.6389, 11.7413], [9.9099, 0.802, 14.0028], [8.4672, 3.2944, 14.0137], [7.0245, 0.802, 14.0029], [2.8227, 1.6291, 16.1337], [-0.0068, -0.004, 11.0847], [5.6425, 3.2578, 12.2564], [5.6207, 3.2443, 15.6809], [2.8224, 4.8969, 16.9608], [2.8224, 4.8964, 11.0848], [2.8224, -1.627, 12.2562], [2.8225, -1.6021, 15.6811], [-0.0085, -0.0057, 16.9611], [2.8223, -4.8886, 11.0957], [8.4673, -1.6294, 12.2456], [8.467, -1.6302, 15.6112], [5.6529, -0.0053, 16.9613], [5.6516, -0.0038, 11.0848], [5.6469, -6.5193, 12.2561], [5.6689, -6.5329, 15.6809], [2.8225, -4.8892, 16.9285], [2.8211, 1.6283, 19.1267]]}}}, {"form": 2, "energy, eV": {"r²SCAN": 0.33, "PBEsol": 0.21, "RPBE": 0.25}, "in r²SCAN": {"parts": [{"part": "Ca adatom", "height over the top": 2.2, "straight beneath": "Ca, 3.5 down", "neighbours": {"Ca": "1 at 3.51, 3 at 3.93", "Al": "3 at 4.31"}}]}}], "hops, with energies likewise": [{"hop": 1, "from form": 2, "to form": 1, "moves": ["Ca goes 3.25 Å"], "saddle, eV": {"r²SCAN": 0.33, "PBEsol": 0.22, "RPBE": 0.25}, "r²SCAN Vineyard prefactor from form 1, THz": 1.7}], "directions": {"in any direction": {"the hops in one period of r²SCAN's route, each in some orientation and sense": [1, 1], "limiting hop": {"r²SCAN": 1, "PBEsol": 1, "RPBE": 1}, "migration barrier, eV": {"r²SCAN": 0.33, "PBEsol": 0.22, "RPBE": 0.25, "spread": "0.11 eV, or 43% of their mean size"}, "activation energy, with its formation, eV": {"r²SCAN": 1.65, "PBEsol": 1.38, "RPBE": 1.34, "spread": "0.31 eV, or 21% of their mean size"}, "rates": {"r²SCAN unstable mode, i THz": 0.7, "r²SCAN Vineyard prefactor from form 1, in the fixed cell, THz": 1.7, "log10 of the passages over one such saddle each way, per second, over the number of defects in the lowest form": {"100 °C": {"r²SCAN": 7.8, "PBEsol": 9.3, "RPBE": 8.9, "spread": 1.5}, "300 °C": {"r²SCAN": 9.3, "PBEsol": 10.3, "RPBE": 10.1, "spread": 1.0}, "400 °C": {"r²SCAN": 9.8, "PBEsol": 10.6, "RPBE": 10.4, "spread": 0.8}}}, "log10 of the defect's own diffusion coefficient at 300 °C, in cm²/s": {"r²SCAN": -5.4, "PBEsol": -4.5, "RPBE": -4.8}, "log10 of δD, in cm³/s": {"100 °C": {"r²SCAN": -30.8, "PBEsol": -27.4, "RPBE": -26.7, "spread": 4.1}, "300 °C": {"r²SCAN": -23.0, "PBEsol": -20.8, "RPBE": -20.3, "spread": 2.7}, "400 °C": {"r²SCAN": -20.9, "PBEsol": -19.0, "RPBE": -18.6, "spread": 2.3}}, "limiting saddle, in r²SCAN": {"moving atoms": [{"element": "Ca", "off the straight line": 0.0, "neighbours": {"Ca": "1 at 3.52, 2 at 3.84, 1 at 4.14", "Al": "1 at 4.05, 2 at 4.45"}, "Bader charge": 0.03}], "structure": {"elements, in order": "Al16Ca8Al20Ca17", "positions": [[5.6448, 3.259, 7.0761], [1.4112, 2.4443, 9.3806], [2.8224, 0.0, 9.3806], [4.2336, 2.4443, 9.3806], [2.8224, -1.6295, 7.0761], [4.2336, 7.3328, 9.3806], [5.6448, 4.8885, 9.3806], [1.4112, -2.4443, 9.3806], [8.4672, -1.6295, 7.0761], [4.2336, -2.4443, 9.3806], [5.6448, -4.8885, 9.3806], [7.056, -2.4443, 9.3806], [5.6448, -6.518, 7.0761], [7.056, 2.4443, 9.3806], [8.4672, 0.0, 9.3806], [4.2336, -7.3328, 9.3806], [2.8224, 1.6295, 6.5], [0.0, 0.0, 7.6522], [5.6448, 6.518, 6.5], [2.8224, 4.8885, 7.6522], [5.6448, -3.259, 6.5], [2.8224, -4.8885, 7.6522], [8.4672, 1.6295, 6.5], [5.6448, 0.0, 7.6522], [2.8242, 1.6285, 11.7362], [4.2703, 0.7936, 13.9958], [2.8258, 3.2909, 13.9921], [1.3853, 0.7959, 13.9921], [5.6384, 6.5218, 11.7423], [7.082, 5.6883, 14.0097], [5.6503, 8.1777, 13.9997], [4.2103, 5.6835, 13.9997], [5.6585, -3.2564, 16.2432], [5.6485, -3.2567, 11.7379], [7.0799, -4.0925, 13.9955], [5.6424, -1.6004, 14.0003], [4.1962, -4.0907, 13.9954], [5.6051, 6.541, 16.2792], [8.467, 1.6252, 11.7379], [9.9066, 0.8036, 13.9955], [8.4632, 3.3, 13.9954], [7.0297, 0.8023, 14.0003], [2.8329, 1.6235, 16.2043], [8.4717, 1.6165, 16.2431], [0.0008, 0.0005, 11.0869], [5.6472, 3.2614, 12.2489], [5.6514, 3.2588, 15.6302], [2.8053, 4.8566, 16.9025], [2.8224, 4.8876, 11.0869], [2.8216, -1.6327, 12.2489], [2.826, -1.635, 15.6303], [0.0189, 0.0308, 16.9026], [2.8216, -4.8881, 11.0793], [8.4682, -1.6301, 12.2425], [8.47, -1.6311, 15.5941], [5.671, -0.015, 16.9329], [5.6447, 0.0001, 11.0888], [5.6427, -6.5168, 12.2443], [5.6359, -6.5129, 15.61], [2.8231, -4.8889, 16.9211], [8.73, -1.782, 19.0993]]}}}}, "for reference, copper's adatom on (111), calculated alike": {"migration barrier, eV": {"r²SCAN": 0.05, "PBEsol": 0.05, "RPBE": 0.05}, "activation energy, with its formation, eV": {"r²SCAN": 0.94, "PBEsol": 0.99, "RPBE": 0.75}}, "doubts": ["Some of these results are doubtful; see the notes after them."], "notes_on_the_results": {"doubts": ["The search found other magnetic states, lower by up to 0.02 eV in r²SCAN. Their energies are used, but their structures weren't relaxed again. r²SCAN tends to overstate metals' magnetism.", "In r²SCAN the Ca vacancy on (111) forms for under 0.15 eV, so in equilibrium this face wouldn't stay in this form."]}, "run_times": ["r²SCAN relaxation of the crystal, and its stresses in each functional, in the DFT code (6 atoms): 47 s on 16 vCPUs (AMD EPYC).", "r²SCAN relaxation of the clean face in the DFT code (15 atoms): 14 s on 16 vCPUs (AMD EPYC).", "r²SCAN relaxation, 3 runs (60 to 61 atoms): 7 to 10 s each on one H100.", "r²SCAN single point, with a search for lower electronic states, in the DFT code, 4 runs (60 to 61 atoms): 13 to 53 s each on one H100.", "PBEsol single point, with a search for lower electronic states, in the DFT code, 4 runs (60 to 61 atoms): 13 to 18 s each on one H100.", "RPBE single point, with a search for lower electronic states, in the DFT code, 4 runs (60 to 61 atoms): 14 to 17 s each on one H100.", "r²SCAN vibrations in the DFT code, 2 runs (60 to 61 atoms): 27 to 44 s each on one H100.", "search for forms and paths on a learned potential, 2 runs (61 atoms): 93 to 234 s each on 16 vCPUs (AMD EPYC, Intel Xeon).", "r²SCAN single points on proposed structures in the DFT code (61 atoms): 20 s on one H100.", "r²SCAN climbing-image elastic band in the DFT code (61 atoms): 23 s on one H100.", "r²SCAN vibrations, for some of the atoms, in the DFT code, 2 runs (61 atoms): 59 to 66 s each on one H100."]}